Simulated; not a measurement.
{"series": "Ions by the loss of X from TaF3X, in the gas", "what_changes": "the ligand X", "about": "These values are gathered from the members' own records, and the series may have further members that aren't given here. A pair of members is compared in the methods that have both. The methods disagree on it if two put it in opposite orders, each by more than any stated margin, and it's otherwise too close to tell if one is within that margin. Signs are counted likewise. A percentage is null where the mean size is within the margin. Agreement between methods doesn't show that they're right.", "quantities": [{"quantity": "the threshold at 0 K of dissociative attachment, with the electron on what is lost, in eV", "methods_and_checks": ["A threshold is the least energy that an electron has to bring for the parts at rest, with no barrier or resonance calculated, and a negative one means that the step gives out energy. Single points in PySCF, in a triple-zeta basis with diffuse functions (quadruple zeta for CCSD(T)), on ωB97X-D3(BJ) structures, with a shared spin–orbit shift and, unless the value is vertical, zero-point energy. A member may never have been made. Each ion has the lowest form that any start reached. Other isomers weren't searched for, and may lie lower. Thresholds of attachment aren't checked against measurements."], "members": [{"member": "e⁻ + TaHF3 → TaF3 + H⁻ (X = H)", "ωB97M-V": 1.8, "PBE0-D3(BJ)": 2.05, "r²SCAN-D4": 2.08, "B2GP-PLYP-D3(BJ)": 2.01, "CCSD(T)": 1.79}, {"member": "e⁻ + TaF3Cl → TaF3 + Cl⁻ (X = Cl)", "ωB97M-V": 0.49, "PBE0-D3(BJ)": 0.72, "r²SCAN-D4": 0.86, "B2GP-PLYP-D3(BJ)": 0.62, "CCSD(T)": 0.49}, {"member": "e⁻ + TaF3(NH2) → TaF3 + NH2⁻ (X = NH2, amido)", "ωB97M-V": 2.99, "PBE0-D3(BJ)": 3.25, "r²SCAN-D4": 3.31, "B2GP-PLYP-D3(BJ)": 3.07, "CCSD(T)": 2.88}, {"member": "e⁻ + TaF3(OH) → TaF3 + OH⁻ (X = OH, hydroxo)", "ωB97M-V": 2.95, "PBE0-D3(BJ)": 3.17, "r²SCAN-D4": 3.31, "B2GP-PLYP-D3(BJ)": 3.01, "CCSD(T)": 2.86}], "agreement": {"margin": 0.05, "all methods": {"on_each_member's_sign": {"agree": 4, "disagree": 0}, "on_each_pair's_order": {"agree": 5, "disagree": 0, "too_close_to_tell": 1}}, "PBE0-D3(BJ) against ωB97M-V": {"on_each_member's_sign": {"agree": 4, "disagree": 0}, "on_each_pair's_order": {"agree": 5, "disagree": 0, "too_close_to_tell": 1}, "mean_difference": 0.24, "mean_absolute_difference_as_percent_of_the_mean_size": 11.7, "mean_absolute_difference_in_changes_between_members_as_percent_of_their_mean_size": 1.6}, "r²SCAN-D4 against ωB97M-V": {"on_each_member's_sign": {"agree": 4, "disagree": 0}, "on_each_pair's_order": {"agree": 5, "disagree": 0, "too_close_to_tell": 1}, "mean_difference": 0.332, "mean_absolute_difference_as_percent_of_the_mean_size": 16.2, "mean_absolute_difference_in_changes_between_members_as_percent_of_their_mean_size": 3.6}, "B2GP-PLYP-D3(BJ) against ωB97M-V": {"on_each_member's_sign": {"agree": 4, "disagree": 0}, "on_each_pair's_order": {"agree": 5, "disagree": 0, "too_close_to_tell": 1}, "mean_difference": 0.12, "mean_absolute_difference_as_percent_of_the_mean_size": 5.8, "mean_absolute_difference_in_changes_between_members_as_percent_of_their_mean_size": 5.8}, "CCSD(T) against ωB97M-V": {"on_each_member's_sign": {"agree": 4, "disagree": 0}, "on_each_pair's_order": {"agree": 5, "disagree": 0, "too_close_to_tell": 1}, "mean_difference": -0.0525, "mean_absolute_difference_as_percent_of_the_mean_size": 2.6, "mean_absolute_difference_in_changes_between_members_as_percent_of_their_mean_size": 4.7}}}, {"quantity": "the threshold at 0 K of dissociative ionisation, in eV", "methods_and_checks": ["A threshold is the least energy that an electron has to bring for the parts at rest, with no barrier or resonance calculated, and a negative one means that the step gives out energy. Single points in PySCF, in a triple-zeta basis with diffuse functions (quadruple zeta for CCSD(T)), on ωB97X-D3(BJ) structures, with a shared spin–orbit shift and, unless the value is vertical, zero-point energy. A member may never have been made. Each ion has the lowest form that any start reached. Other isomers weren't searched for, and may lie lower. The check that follows covers only the members that are marked as within it. On 16 measured thresholds of dissociative ionisation (of halomethanes, three hydrides and three carbonyls), ωB97M-V is off by a mean of 0.25 eV (2.1%), which passes the limit of 3% that was set beforehand, as do its trends."], "members": [{"member": "e⁻ + TaHF3 → TaF3⁺ + H + 2 e⁻ (X = H)", "ωB97M-V": 10.85, "PBE0-D3(BJ)": 10.73, "r²SCAN-D4": 10.73, "B2GP-PLYP-D3(BJ)": 10.71, "CCSD(T)": 10.78}, {"member": "e⁻ + TaF3Cl → TaF3⁺ + Cl + 2 e⁻ (X = Cl)", "ωB97M-V": 12.36, "PBE0-D3(BJ)": 12.34, "r²SCAN-D4": 12.41, "B2GP-PLYP-D3(BJ)": 12.32, "CCSD(T)": 12.28}, {"member": "e⁻ + TaF3(NH2) → TaF3⁺ + NH2 + 2 e⁻ (X = NH2, amido)", "ωB97M-V": 11.95, "PBE0-D3(BJ)": 11.89, "r²SCAN-D4": 11.82, "B2GP-PLYP-D3(BJ)": 11.91, "CCSD(T)": 11.87}, {"member": "e⁻ + TaF3(OH) → TaF3⁺ + OH + 2 e⁻ (X = OH, hydroxo)", "ωB97M-V": 12.94, "PBE0-D3(BJ)": 12.85, "r²SCAN-D4": 12.9, "B2GP-PLYP-D3(BJ)": 12.93, "CCSD(T)": 12.91}], "agreement": {"margin": 0.05, "all methods": {"on_each_member's_sign": {"agree": 4, "disagree": 0}, "on_each_pair's_order": {"agree": 6, "disagree": 0}}, "PBE0-D3(BJ) against ωB97M-V": {"on_each_member's_sign": {"agree": 4, "disagree": 0}, "on_each_pair's_order": {"agree": 6, "disagree": 0}, "mean_difference": -0.0725, "mean_absolute_difference_as_percent_of_the_mean_size": 0.6, "mean_absolute_difference_in_changes_between_members_as_percent_of_their_mean_size": 4.9}, "r²SCAN-D4 against ωB97M-V": {"on_each_member's_sign": {"agree": 4, "disagree": 0}, "on_each_pair's_order": {"agree": 6, "disagree": 0}, "mean_difference": -0.06, "mean_absolute_difference_as_percent_of_the_mean_size": 0.7, "mean_absolute_difference_in_changes_between_members_as_percent_of_their_mean_size": 9.3}, "B2GP-PLYP-D3(BJ) against ωB97M-V": {"on_each_member's_sign": {"agree": 4, "disagree": 0}, "on_each_pair's_order": {"agree": 6, "disagree": 0}, "mean_difference": -0.0575, "mean_absolute_difference_as_percent_of_the_mean_size": 0.5, "mean_absolute_difference_in_changes_between_members_as_percent_of_their_mean_size": 5.8}, "CCSD(T) against ωB97M-V": {"on_each_member's_sign": {"agree": 4, "disagree": 0}, "on_each_pair's_order": {"agree": 6, "disagree": 0}, "mean_difference": -0.065, "mean_absolute_difference_as_percent_of_the_mean_size": 0.5, "mean_absolute_difference_in_changes_between_members_as_percent_of_their_mean_size": 2.4}}}, {"quantity": "the threshold at 0 K of dissociative attachment, with the electron on what remains, in eV", "methods_and_checks": ["A threshold is the least energy that an electron has to bring for the parts at rest, with no barrier or resonance calculated, and a negative one means that the step gives out energy. Single points in PySCF, in a triple-zeta basis with diffuse functions (quadruple zeta for CCSD(T)), on ωB97X-D3(BJ) structures, with a shared spin–orbit shift and, unless the value is vertical, zero-point energy. A member may never have been made. Each ion has the lowest form that any start reached. Other isomers weren't searched for, and may lie lower. Thresholds of attachment aren't checked against measurements."], "members": [{"member": "e⁻ + TaHF3 → TaF3⁻ + H (X = H)", "ωB97M-V": 1.87, "PBE0-D3(BJ)": 1.88, "r²SCAN-D4": 2.0, "B2GP-PLYP-D3(BJ)": 1.79, "CCSD(T)": 1.75}, {"member": "e⁻ + TaF3Cl → TaF3⁻ + Cl (X = Cl)", "ωB97M-V": 3.38, "PBE0-D3(BJ)": 3.5, "r²SCAN-D4": 3.67, "B2GP-PLYP-D3(BJ)": 3.4, "CCSD(T)": 3.25}, {"member": "e⁻ + TaF3(NH2) → TaF3⁻ + NH2 (X = NH2, amido)", "ωB97M-V": 2.97, "PBE0-D3(BJ)": 3.05, "r²SCAN-D4": 3.08, "B2GP-PLYP-D3(BJ)": 2.98, "CCSD(T)": 2.84}, {"member": "e⁻ + TaF3(OH) → TaF3⁻ + OH (X = OH, hydroxo)", "ωB97M-V": 3.96, "PBE0-D3(BJ)": 4.0, "r²SCAN-D4": 4.16, "B2GP-PLYP-D3(BJ)": 4.01, "CCSD(T)": 3.88}], "agreement": {"margin": 0.05, "all methods": {"on_each_member's_sign": {"agree": 4, "disagree": 0}, "on_each_pair's_order": {"agree": 6, "disagree": 0}}, "PBE0-D3(BJ) against ωB97M-V": {"on_each_member's_sign": {"agree": 4, "disagree": 0}, "on_each_pair's_order": {"agree": 6, "disagree": 0}, "mean_difference": 0.0625, "mean_absolute_difference_as_percent_of_the_mean_size": 2.1, "mean_absolute_difference_in_changes_between_members_as_percent_of_their_mean_size": 5.5}, "r²SCAN-D4 against ωB97M-V": {"on_each_member's_sign": {"agree": 4, "disagree": 0}, "on_each_pair's_order": {"agree": 6, "disagree": 0}, "mean_difference": 0.182, "mean_absolute_difference_as_percent_of_the_mean_size": 6.0, "mean_absolute_difference_in_changes_between_members_as_percent_of_their_mean_size": 9.1}, "B2GP-PLYP-D3(BJ) against ωB97M-V": {"on_each_member's_sign": {"agree": 4, "disagree": 0}, "on_each_pair's_order": {"agree": 6, "disagree": 0}, "mean_difference": 0.0, "mean_absolute_difference_as_percent_of_the_mean_size": 1.3, "mean_absolute_difference_in_changes_between_members_as_percent_of_their_mean_size": 6.0}, "CCSD(T) against ωB97M-V": {"on_each_member's_sign": {"agree": 4, "disagree": 0}, "on_each_pair's_order": {"agree": 6, "disagree": 0}, "mean_difference": -0.115, "mean_absolute_difference_as_percent_of_the_mean_size": 3.8, "mean_absolute_difference_in_changes_between_members_as_percent_of_their_mean_size": 2.4}}}]}